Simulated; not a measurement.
{"formula": "ZnBeS2", "space_group": "I-42d", "property": "effective masses", "method": {"name": "r²SCAN without spin–orbit coupling or phonons, as the bare bands' conductivity masses, averaged over each edge's carriers at 300 K", "program": "The DFT code and BoltzTraP2 26.3.1", "known_error": "In our tests against HSE06 with spin–orbit coupling, r²SCAN's mean masses were 8% off for the electrons of 12 semiconductors and 13% off for the holes of nine, which were mostly too light."}, "notes": ["A carrier's mass is the harmonic mean over directions.", "The distance to the next band is the least at one k-point, among the states within 0.1 eV of the edge.", "The remaining notes are on the crystal's structure and ground state.", "The gap in r²SCAN is typically 20 to 30% too narrow, by our tests."], "structure": {"cell": {"a": 5.152, "c": 10.126}, "sites": [["Zn", "4a", 0, 0, 0], ["Be", "4b", 0, 0, 0.5], ["S", "8d", 0.284, 0.25, 0.125]], "relaxed_in": "r²SCAN", "starting_structure": "a calculated one from the Alexandria database"}, "values": {"electron_mass_mₑ": 0.41, "electron_masses_by_direction_mₑ": {"in the ab plane": 0.33, "along c": 0.8}, "electron_density_of_states_mass_mₑ": 0.43, "effective_density_of_conduction_states_at_300_K_per_cm3": 7.2e+18, "conduction_bottom_at": "Γ", "distance_to_the_next_conduction_band_eV": 0.58, "hole_mass_mₑ": 0.79, "hole_masses_by_direction_mₑ": {"in the ab plane": 0.79, "along c": 0.79}, "hole_density_of_states_mass_mₑ": 1.4, "effective_density_of_valence_states_at_300_K_per_cm3": 4.1e+19, "valence_top_at": "Γ", "distance_to_the_next_valence_band_eV": 0.0}, "ground_state": {"method": "r²SCAN", "program": "dft", "energy_above_hull_meV_per_atom": 12, "magnetic_order": "none"}, "run_times": {"this_property": ["r²SCAN single point with band energies, 2 runs (8 atoms, 75 k-points): 5 s (bands at 48 k-points) and 11 s (bands at 161 k-points) on 4 vCPUs (AMD EPYC).", "r²SCAN single point with band energies, 4 runs (8 atoms, 75 k-points): from 5 s (bands at 320 k-points) to 10 s (bands at 251 k-points) on 16 vCPUs (AMD EPYC), summing to 28 s.", "BoltzTraP2, band interpolation and Boltzmann transport (8 atoms, 5 bands, 667 irreducible k-points): 21 s on 4 vCPUs (AMD EPYC).", "Together these used 9.9 vCPU-minutes."]}}